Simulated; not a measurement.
{"formula": "NbNi6Zn", "space_group": "P4/mmm", "property": "magnetocrystalline anisotropy and orbital moments", "method": {"name": "r²SCAN with spin–orbit coupling, in the projected form, by second variation, summed by tetrahedra, without the spins' canting", "program": "dft", "known_error": "On 20 ferromagnetic metals in our tests, given their measured structures and orders, it had the measured easy direction for 16 and the anisotropy constant within a factor of two for 10, but another order can reverse its sign. r²SCAN has no unique form for spins that can tilt. On 60 random magnets with small cells, in the DFT code but with smearing, older PAW data and coarser k-meshes, the spin–orbit part in its multicollinear form, which we trust less, differed from the projected form's by a median of 21%, and had the other sign for 6."}, "notes": ["The anisotropy is for 0 K, and includes the dipolar energy. We haven't tested the orbital moments against measurements.", "An element's sites are numbered as they come in the structure."], "caution": "The crystal's structure or ground state is in some doubt; see the notes after the results.", "structure": {"cell": {"a": 3.613, "c": 7.038}, "sites": [["Nb", "1a", 0, 0, 0], ["Ni", "1c", 0.5, 0.5, 0], ["Ni", "1d", 0.5, 0.5, 0.5], ["Ni", "4i", 0, 0.5, 0.2552], ["Zn", "1b", 0, 0, 0.5]], "relaxed_in": "r²SCAN", "starting_structure": "a calculated one from the Open Quantum Materials Database"}, "values": {"anisotropy_constant_MJ_per_m3": 0.062, "anisotropy_energy_meV_per_magnetic_atom": 0.036, "easy_axis": "c", "direction_is_clear_of_the_k_point_error": true, "spin_magnetisation_T": 0.06, "orbital_moments_μB": {"spins along c": {"Ni2": 0.02, "Ni3": 0.005}, "spins along a": {"Ni2": 0.028, "Ni3": 0.004}}}, "ground_state": {"method": "r²SCAN", "program": "dft", "energy_above_hull_meV_per_atom": 0, "magnetic_order": "ferromagnetic"}, "notes_on_the_results": {"notes": ["Spin–orbit coupling is added to the collinear state by second variation. In r²SCAN the spin moments within atomic spheres are Nb −0.05, Ni2 0.29, Ni3 0.09 μB.", "The easy axis is c. Spins at right angles to it, along a, cost 0.0357 meV per magnetic atom more, so K = 0.062 MJ/m³, to within about 0.012 from the k-points and how they are summed.", "In meV per magnetic atom, the energy along a less that along c is made of +0.0357 from spin–orbit coupling in second variation with smearing, +0.0002 from removing the smearing and −0.0002 from the dipolar fields between the atoms (without a sample's shape). Half the change in each element's spin–orbit energy is Nb +0.0001, Ni +0.0348, Zn +0.0000. That splits what two elements cause together equally between them, and would add up to the first part if second order were exact.", "Orbital moments are means over a site's atoms, projected on orthogonalised (Löwdin) atomic orbitals, in second variation, and positive where parallel to the atom's spin.", "The anisotropy field 2|K|/M would be 2.50 T and the hardness 4.47, but no field, magnetic hardness or energy product is given as a value where μ₀M is under 0.2 T.", "The dipolar part is summed over the spin density of the run without spin–orbit coupling. It leaves out each atom's field on itself, taking an atom to be all the points that lie nearest to it.", "In its projected form, r²SCAN sees the spin density only along the direction that is being tested, so a tilt of the spins away from that direction has no exchange field. Symmetry lets the spins cant when they lie along some of these directions. The projected form leaves out the energy of that canting, which can exceed the whole anisotropy, and reverse its sign.", "The finest k-mesh has 3,456 points. The directions' energies are summed on it by tetrahedra, which have no smearing but converge more slowly with the k-mesh. The density, the spin and orbital moments and the elements' shares have a Gaussian smearing of 0.1 eV. The PAW data and the cutoff, of 528 eV, are the defaults of the DFT code.", "The remaining notes are on the crystal's structure and ground state.", "DFT often gives a metal weak moments that the real one lacks, so this one's may not be real."]}, "run_times": {"this_property": ["r²SCAN single point (8 atoms, 432 k-points, spin-polarised): 17 s on 4 vCPUs (Intel Xeon).", "NumPy and SciPy, dipolar sum over the spin density: 3 s on 4 vCPUs (Intel Xeon).", "r²SCAN single point with force-theorem magnetic anisotropy, continued from the converged state (8 atoms, 432 k-points, 3,456-point k-mesh for the non-self-consistent bands, spin-polarised): 3.0 min on 4 vCPUs (Intel Xeon).", "Together these used 13 vCPU-minutes."]}}